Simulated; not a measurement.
{"formula": "CeRuH5", "space_group": "Immm", "property": "Mössbauer parameters", "of": {"nucleus": "99Ru"}, "method": {"name": "r²SCAN", "program": "dft", "known_error": "In our tests its isomer shifts missed 11 measured ones by 0.06 mm/s on average, of a range of 1.9."}, "notes": ["The parameters are for atoms at rest. Velocities are for the γ ray of 89.4 keV. The coupling is eQVzz, for the excited level's tabulated quadrupole moment Q of +231 mb (Stone, IAEA, INDC(NDS)-0833, 2021).", "The hyperfine field rests on the calculated magnetic order, leaves out its orbital and dipolar parts, which can be as large, and isn't given as a value. In our tests on two oxides, with parallel spins, it was 0.9 and 2.9 times the measured one.", "The isomer shift is against Ru metal, from the density at the nucleus by a straight line that is fitted to the measured shifts of 11 sites. Four of those are complex ions, which we calculated in salts of our own choice. We haven't compared this nucleus's calculated couplings with measured ones.", "Spin–orbit coupling is left out, which can move the gradients at and beside Ce. In our tests it moved some heavy elements' by next to nothing, and Bi's in Bi₂Se₃ by over half.", "The gradients are those of the magnetic state, whose order, uneven filling of the orbitals or slight distortion can give a site a gradient or an asymmetry that the structure's symmetry forbids.", "The remaining notes are on the crystal's structure and ground state.", "The crystal lies 48 meV per atom above another structure of this formula, one built by analogy with a form of CeCoH₅, in space group Cc.", "r²SCAN leaves the 4f electron of trivalent Ce at the Fermi level, which can make an insulator a metal. A partly filled 4f shell has several states in r²SCAN, and a calculation can end in one that is up to 0.1 eV per atom above the lowest.", "r²SCAN can give a metal moments that are too large, or that the real one lacks, and can choose the wrong order."], "caution": "The crystal's structure or ground state is in some doubt; see the notes after the results.", "structure": {"cell": {"a": 3.72, "b": 4.991, "c": 6.879}, "sites": [["Ce", "2a", 0, 0, 0], ["Ru", "2c", 0.5, 0.5, 0], ["H", "2d", 0.5, 0, 0.5], ["H", "8l", 0, 0.2497, 0.3343]], "relaxed_in": "r²SCAN", "starting_structure": "a calculated one from the Alexandria database"}, "values": {"sites": {"Ru": {"isomer_shift_mm_per_s": -0.2, "quadrupole_coupling_mm_per_s": 1.79, "Vzz_1e21_V_per_m2": 23.1, "asymmetry": 0.16, "Vzz_axis": "along a (towards a neighbouring H)", "contact_hyperfine_field_T": null}}}, "ground_state": {"method": "r²SCAN", "program": "dft", "energy_above_hull_meV_per_atom": 48, "magnetic_order": "ferrimagnetic", "kind_of_order_is_decided_in_this_method": false}, "notes_on_the_results": {"notes": ["At Ru the calculation gives a contact hyperfine field of size 0.1 to 2.4 T.", "The remaining notes are on the crystal's structure and ground state.", "The magnetic order is undecided, since the lowest states are too close to rank with confidence."]}, "run_times": {"this_property": ["r²SCAN single point with electric field gradients, 2 runs (28 atoms, spin-polarised): 6.1 min (240 k-points) and 19 min (480 k-points) on 16 vCPUs (AMD EPYC).", "r²SCAN single point (28 atoms, 512 k-points, spin-polarised): 6.5 min on 32 vCPUs (AMD EPYC).", "Together these used 10 vCPU-hours."]}}